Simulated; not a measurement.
{"formula": "CrVS3", "space_group": "P2_1/m", "property": "magnetocrystalline anisotropy and orbital moments", "method": {"name": "r²SCAN with spin–orbit coupling, in the projected form, by second variation, without the spins' canting", "program": "dft", "known_error": "Our tests hardly cover such a crystal, and so don't give its error. r²SCAN has no unique form for spins that can tilt. On 60 random magnets with small cells, in the DFT code but with older PAW data and coarser k-meshes, the spin–orbit part in its multicollinear form, which we trust less, differed from the projected form's by a median of 21%, and had the other sign for 6."}, "notes": ["In the calculated order, spins are parallel out to 3.03 Å, and opposed in all of the Cr–V pairs at 3.06 Å and in none of the Cr–Cr pairs at 3.40 Å. The real crystal's pattern can be another.", "The anisotropy is for 0 K, and includes the dipolar energy. We haven't tested the orbital moments against measurements.", "An element's sites are numbered as they come in the structure.", "The remaining notes are on the crystal's structure and ground state.", "r²SCAN can choose the wrong magnetic order, or give one to a crystal that really has none."], "caution": "Some of these results are doubtful; see the notes after them.", "structure": {"cell": {"a": 6.064, "b": 3.474, "c": 8.559, "beta": 104.83}, "sites": [["Cr", "2e", 0.2362, 0.25, 0.4884], ["V", "2e", 0.3805, 0.25, 0.8586], ["S", "2e", 0.5352, 0.25, 0.3413], ["S", "2e", 0.7523, 0.25, 1.0028], ["S", "2e", 0.9859, 0.25, 0.6616]], "relaxed_in": "r²SCAN", "starting_structure": "a calculated one from the Alexandria database"}, "values": {"anisotropy_constant_MJ_per_m3": 0.011, "anisotropy_energy_meV_per_magnetic_atom": 0.0031, "easy_axis": "b", "hard_axis": "[0.63 0 1]", "direction_is_clear_of_the_known_error": false, "orbital_moments_μB": {"spins along b": {"Cr": -0.014, "V": -0.019}, "spins along [1 0 −0.15]": {"Cr": -0.015, "V": -0.023}}}, "ground_state": {"method": "r²SCAN", "program": "dft", "energy_above_hull_meV_per_atom": 11, "magnetic_order": "antiferromagnetic"}, "notes_on_the_results": {"notes": ["These values may be far off, even in sign, since it is an insulator whose V has 1 of one spin's d orbitals, and none of the other's, over 80% full.", "Spin–orbit coupling is added to the collinear state by second variation. In r²SCAN the spin moments within atomic spheres are Cr ±2.68, V ±1.64, S2 ±0.08, S3 ±0.06 μB. The magnetic atoms are taken to be those of Cr and V. Without spin–orbit coupling, and on a rough k-mesh, the gap is about 0.4 eV.", "The easiest direction comes out as b. Spins along [1 0 −0.15] cost 0.0031 meV per magnetic atom more, and along [0.63 0 1], the hardest, 0.0568. The barrier between the first two is K = 0.0114 MJ/m³. K is less than semilocal functionals usually miss by in an insulator, so which direction is easier isn't settled.", "In meV per magnetic atom, the energy along [1 0 −0.15] less that along b is made of −0.0188 from spin–orbit coupling in second variation and +0.0219 from the dipolar fields between the atoms (without a sample's shape). Half the change in each element's spin–orbit energy is Cr −0.0085, V −0.0138, S +0.0033. That splits what two elements cause together equally between them, and would add up to the first part if second order were exact.", "Orbital moments are means over a site's atoms, projected on orthogonalised (Löwdin) atomic orbitals, in second variation, and positive where parallel to the atom's spin.", "The dipolar part is summed over the spin density of the run without spin–orbit coupling. It leaves out each atom's field on itself, taking an atom to be all the points that lie nearest to it. With touching spheres as the atoms, it would be +0.0210 meV per magnetic atom, in place of +0.0219.", "In its projected form, r²SCAN sees the spin density only along the direction that is being tested, so a tilt of the spins away from that direction has no exchange field. Symmetry lets the spins cant when they lie along some of these directions. The projected form leaves out the energy of that canting, which can exceed the whole anisotropy, and reverse its sign. Second variation in the multicollinear form, which includes canting but can also give an ion a false anisotropy, above all one of spin ½, would make the whole energy along [1 0 −0.15] less that along b +0.0223 meV per magnetic atom, in place of +0.0031.", "The finest k-mesh has 384 points, with a smearing of 0.05 eV. The directions are compared by their free energies at that smearing. The PAW data and the cutoff, of 528 eV, are the defaults of the DFT code.", "The remaining notes are on the crystal's structure and ground state.", "Without a U, the gap in r²SCAN of a compound with moments on an open d shell can be several times too narrow."]}, "run_times": {"this_property": ["r²SCAN single point (20 atoms, 48 k-points, spin-polarised): 22 s on 4 vCPUs (Intel Xeon).", "NumPy and SciPy, dipolar sum over the spin density: 8 s on 4 vCPUs (Intel Xeon).", "r²SCAN single point with force-theorem magnetic anisotropy, continued from the converged state, 3 runs (20 atoms, 48 k-points, spin-polarised): from 74 s to 6.0 min (384-point k-mesh for the non-self-consistent bands) on 4 vCPUs (Intel Xeon), summing to 12 min.", "Together these used 48 vCPU-minutes."]}}